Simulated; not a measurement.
{"formula": "ZrNbCo2", "space_group": "P2_1/m", "property": "Bader charges", "method": {"name": "r²SCAN, with Bader's analysis of the density", "program": "our DFT code", "known_error": "In our tests on over 100 crystals, our DFT code's and VASP's mean charges of an element differed by 0.01 e in the median, and by about 0.3 e at most, in perchlorates, where our DFT code's match a calculation with all the electrons."}, "notes": ["Sites are numbered by element in the order of the structure's list, and are given only where an element's atoms differ by 0.05 e or more.", "A Bader charge is not an oxidation state: in a salt it's usually smaller, and in an alloy it also counts how the atoms share the space.", "Our own script averages the atoms' charges, and gives any maximum of the density on a bond between two like atoms of a non-metal or metalloid to those atoms.", "Electrons between the atoms, as in an electride, count as an atom's unless the density has a maximum there.", "The remaining notes are on the crystal's structure and ground state.", "r²SCAN puts the magnetic metals Cr, Fe and Co too low in energy beside many of their compounds, so one that has been made can seem unstable, most of all where that element is among its competing phases.", "r²SCAN can give a metal moments that are too large, or that the real one lacks, and can choose the wrong order."], "values": {"mean_charges_e": {"Zr": 1.43, "Nb": 0.93, "Co": -1.18}, "charges_of_unlike_sites_e": {"Co1": -1.22, "Co2": -1.14}, "mean_basin_volumes_Å3": {"Zr": 14.1, "Nb": 14.8, "Co": 16.2}}, "structure": {"cell": {"a": 5.132, "b": 4.045, "c": 6.229, "beta": 108.56}, "sites": [["Zr", "2e", 0.2181, 0.25, 0.4246], ["Nb", "2e", 0.2244, 0.25, 0.9289], ["Co", "2e", 0.6681, 0.25, 0.2746], ["Co", "2e", 0.6836, 0.25, 0.8176]], "relaxed_in": "r²SCAN", "starting_structure": "a calculated one from the Alexandria database"}, "ground_state": {"method": "r²SCAN", "program": "our DFT code", "energy_above_hull_meV_per_atom": 77, "magnetic_order": "antiferromagnetic"}, "run_times": {"this_property": ["Our DFT code, r²SCAN single point with Bader charges (8 atoms, 720 k-points, spin-polarised): 3.5 min on 16 vCPUs (AMD EPYC)."]}}